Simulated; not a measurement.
{"formula": "Y3CoAl3", "space_group": "C2/m", "property": "magnetic moments under pressure", "method": {"name": "r²SCAN, from cells of slightly less and more volume with the shape and atoms relaxed, at 0 K", "program": "dft", "known_error": "In our tests of r²SCAN on three strongly magnetic metals, the net moment's fall with pressure was within 12% of the measured one in two of them, but three times too small in YFe₂, and in 29 crystals whose d ln m/d ln V was 1 or more, another meta-GGA found no magnetic order in half, and typically differed by a factor of two in the rest."}, "notes": ["The remaining notes are on the crystal's structure and ground state.", "r²SCAN puts the magnetic metals Cr, Fe and Co too low in energy beside many of their compounds, so one that has been made can seem unstable, most of all where that element is among its competing phases.", "A non-collinear magnetic order, of which none was calculated, may be lower.", "r²SCAN can give a metal moments that are too large, or that the real one lacks, and can choose the wrong order."], "structure": {"cell": {"a": 11.429, "b": 3.717, "c": 15.281, "beta": 106.77}, "sites": [["Y", "4i", 0.0174, 0, 0.3877], ["Y", "4i", 0.1251, 0, 0.9225], ["Y", "4i", 0.2417, 0, 0.241], ["Co", "4i", 0.2921, 0, 0.6261], ["Al", "4i", 0.3172, 0, 0.4636], ["Al", "4i", 0.4029, 0, 0.923], ["Al", "4i", 0.4774, 0, 0.7702]], "relaxed_in": "r²SCAN", "starting_structure": "a calculated one from the Alexandria database"}, "values": {"log_moment_slope_with_log_volume": 1.53, "hydrostatic_bulk_modulus_GPa": 67.2}, "ground_state": {"method": "r²SCAN", "program": "dft", "energy_above_hull_meV_per_atom": 37, "magnetic_order": "antiferromagnetic"}, "notes_on_the_results": {"notes": ["With 2% less and more volume (steps of 0.02 in ln V), and the shape and atoms relaxed, in the same magnetic order, the pressure changes by +1.40 and −1.29 GPa, which is a bulk modulus of 67.2 GPa. Each 1% of volume changes a by 0.27%, b by 0.53% and c by 0.22%, and the angles too.", "The integral of the spin density's size, which is 0.35 μB per atom, changes by −3.15% when squeezed and by +2.97% when stretched, so d ln m/d ln V is 1.53."]}, "run_times": {"this_property": ["r²SCAN relaxation in a fixed cell, 7 runs (28 atoms, 150 k-points, spin-polarised): from 88 s (2 steps) to 2.7 min (4 steps) on 16 vCPUs (AMD EPYC), summing to 15 min."]}}